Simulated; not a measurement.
{"formula": "SrAg9Al2", "space_group": "I4_1/amd", "property": "plasma frequency and Fermi velocity", "method": {"name": "r²SCAN", "program": "The DFT code and BoltzTraP2 26.3.1", "known_error": "In our tests on 28 metals, its plasma frequencies missed the measured ones by 13% in the median and were mostly too high, most of all in the magnets Fe and FeSn, at 1.7 and 2.6 times the measured."}, "notes": ["BoltzTraP2 interpolated the bands from 2376 irreducible k-points. The sums over the Fermi surface are at 300 K, without spin–orbit coupling. The plasma frequency is Drude's, unscreened. All electrons are taken to have one mean free path λ, which isn't calculated. Correlations that make electrons heavier are left out."], "structure": {"origin_choice": 2, "cell": {"a": 11.254, "c": 7.243}, "sites": [["Sr", "4a", 0, 0.75, 0.125], ["Ag", "4b", 0, 0.25, 0.375], ["Ag", "32i", 0.1221, 0.0461, 0.1869], ["Al", "8d", 0, 0, 0.5]], "relaxed_in": "r²SCAN", "starting_structure": "a calculated one from the Alexandria database"}, "values": {"plasma_frequency_eV": 4.1, "rms_fermi_velocity_1e5_m_per_s": 5.78, "resistivity_times_mean_free_path_1e-16_ohm_m2": 18.8, "lowest_plasma_frequency_eV": 3.93, "highest_plasma_frequency_eV": 4.42, "resistivity_times_mean_free_path_along_best_axis_1e-16_ohm_m2": 16.5, "resistivity_times_mean_free_path_along_worst_axis_1e-16_ohm_m2": 20.3}, "ground_state": {"method": "r²SCAN", "program": "dft", "energy_above_hull_meV_per_atom": 19, "magnetic_order": "none"}, "notes_on_the_results": {"notes": ["The plasma frequency is 3.93 eV in the ab plane and 4.42 along c, with a root mean square of 4.10. On their own k-mesh, these sums have 0.37 states per eV and atom at the Fermi level.", "The resistivity times λ is 20.3 × 10⁻¹⁶ Ω m² in the ab plane and 16.5 along c, with a harmonic mean of 18.8."]}, "run_times": {"this_property": ["r²SCAN single point with band energies, 16 runs (24 atoms, 96 k-points): from 23 s (bands at 26 k-points) to 3.0 min (bands at 320 k-points) on 16 vCPUs, summing to 28 min.", "BoltzTraP2, band interpolation and Boltzmann transport, 6 runs (24 atoms, 11 bands): from 3 s (26 irreducible k-points) to 45 s (2,376 irreducible k-points) on 4 vCPUs (AMD EPYC), summing to 78 s.", "Together these used 7.5 vCPU-hours."]}}